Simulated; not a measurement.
{"formula": "Ba3Ag2Ge2", "space_group": "C2/m", "property": "Bader charges", "method": {"name": "r²SCAN, with Bader's analysis of the density", "program": "our DFT code", "known_error": "In our tests on over 100 crystals, our DFT code's and VASP's mean charges of an element differed by 0.01 e in the median, and by about 0.3 e at most, in perchlorates, where our DFT code's match a calculation with all the electrons."}, "notes": ["Sites are numbered by element in the order of the structure's list, and are given only where an element's atoms differ by 0.05 e or more.", "A Bader charge is not an oxidation state: in a salt it's usually smaller, and in an alloy it also counts how the atoms share the space.", "Our own script averages the atoms' charges, and gives any maximum of the density on a bond between two like atoms of a non-metal or metalloid to those atoms.", "Electrons between the atoms, as in an electride, count as an atom's unless the density has a maximum there."], "structure": {"cell": {"a": 12.004, "b": 4.949, "c": 8.024, "beta": 109.62}, "sites": [["Ba", "2a", 0, 0, 0], ["Ba", "4i", 0.1766, 0, 0.6312], ["Ag", "4i", 0.3124, 0, 0.0781], ["Ge", "4i", 0.4778, 0, 0.6462]], "relaxed_in": "r²SCAN", "starting_structure": "a calculated one from the Alexandria database"}, "values": {"mean_charges_e": {"Ba": 1.21, "Ag": -0.65, "Ge": -1.17}, "charges_of_unlike_sites_e": {"Ba1": 1.28, "Ba2": 1.18}, "mean_basin_volumes_Å3": {"Ba": 30.3, "Ag": 30.0, "Ge": 36.8}}, "ground_state": {"method": "r²SCAN", "program": "our DFT code", "energy_above_hull_meV_per_atom": 56, "magnetic_order": "none"}, "run_times": {"this_property": ["Our DFT code, r²SCAN single point with Bader charges (7 atoms, 450 k-points): 14 s on 16 vCPUs (AMD EPYC)."]}}